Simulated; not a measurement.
{"formula": "Y4IrAl12", "space_group": "Im-3m", "property": "relaxed structure and formation energy", "method": {"name": "r²SCAN", "program": "dft", "known_error": "On alloys and other crystals with few anions or none in our tests, it missed measured formation enthalpies by 0.05 eV per atom and volumes by 1.5% on average. Its competing phases and elements may have used any of our builds. Put on one zero, their energies agreed within 0.13 meV per atom in nine of ten, but about one magnetic run in fifty ended in another state."}, "notes": ["A learned potential took the relaxation's first steps, and DFT finished it. No distortion of lower symmetry was looked for, except any that an order of spins or orbitals brings, so the crystal may be unstable against one.", "The values with spin–orbit coupling rest on a further run, with no atom moved. All the others leave it out.", "The hull is built from a list of measured and predicted phases of these elements, in the same method. Most of those were relaxed by a learned potential and then loosely by DFT, which in a few left the potential's cell as it was.", "In our tests the cohesive energies of 22 transition metals missed by 0.4 eV per atom on average, and a compound carries its elements' errors in proportion.", "The states at the Fermi level are averaged over about 0.1 eV.", "A label such as Al1 counts that element's sites, in the structure's order.", "The formation energy is relative to hcp Y (ferromagnetic in r²SCAN, unlike the real metal; the moments lower that metal by about 40 meV per Y atom), fcc Ir and fcc Al.", "Our list of phases has no other structure of this formula, so none was compared."], "structure": {"cell": {"a": 8.608}, "sites": [["Y", "8c", 0.25, 0.25, 0.25], ["Ir", "2a", 0, 0, 0], ["Al", "12d", 0.25, 0, 0.5], ["Al", "12e", 0.2876, 0, 0]], "relaxed_in": "r²SCAN", "before_relaxation": {"source": "a calculated one from the Alexandria database", "space_group": "Im-3m", "cell": {"a": 8.646}, "sites": [["Y", "8c", 0.25, 0.25, 0.25], ["Ir", "2a", 0, 0, 0], ["Al", "12d", 0.25, 0, 0.5], ["Al", "12e", 0.2885, 0, 0]]}}, "values": {"formation_energy_eV_per_atom": -0.586, "energy_above_hull_meV_per_atom": 32, "cohesive_energy_eV_per_atom": 4.51, "band_gap_eV": 0.0, "states_at_fermi_level_per_eV_per_atom": 0.27, "unenhanced_sommerfeld_coefficient_mJ_per_K2_per_mol_of_atoms": 0.63, "density_g_per_cm3": 4.54, "volume_Å3_per_atom": 18.76, "magnetic_order": "none", "formation_energy_with_spin_orbit_eV_per_atom": -0.584, "band_gap_with_spin_orbit_eV": 0.0, "states_at_fermi_level_with_spin_orbit_per_eV_per_atom": 0.26, "dimensions_of_bonding": 3, "is_polar": false, "nearest_neighbours_Å": {"Ir–Al": 2.48, "Al–Al": 2.82, "Y–Al": 3.04}, "neighbours": {"Y": "12 Al (6 at 3.04 and 6 at 3.06 Å) [cuboctahedron]", "Ir": "6 Al at 2.48 Å [octahedron]", "Al1": "8 Al (4 at 2.82 and 4 at 3.04 Å) and 4 Y at 3.04 Å [cuboctahedron]", "Al2": "1 Ir at 2.48 Å, 4 Al at 2.82 Å and 4 Y at 3.06 Å"}, "shortest_distances_of_other_pairs_Å": {"Y–Ir": 3.73}, "lowest_mixture_of_other_formulas": [{"formula": "YAl3", "space_group": "P6_3/mmc", "share_of_atoms": 0.549, "formation_energy_eV_per_atom": -0.468, "structure_is_from": "the Materials Project"}, {"formula": "Y2Ir3Al9", "space_group": "Cmcm", "share_of_atoms": 0.275, "formation_energy_eV_per_atom": -0.941, "structure_is_from": "the Materials Project"}, {"formula": "YAl2", "space_group": "Fd-3m", "share_of_atoms": 0.176, "formation_energy_eV_per_atom": -0.581, "structure_is_from": "the Materials Project"}], "energy_above_that_mixture_meV_per_atom": 32}, "notes_on_the_results": {"notes": ["The relaxed crystal is itself among the listed phases, one from Alexandria.", "No moments survive from a start with parallel spins."]}, "run_times": {"relaxation_and_ground_state": ["The learned potential PET-MAD, first guess at the structure, which DFT may not use (17 atoms): 15 s on 4 vCPUs (Intel Xeon).", "r²SCAN single point, 4 runs (17 atoms): from 6 s (5×5×5 k-mesh, light settings) to 10 s (3×3×3 k-mesh, spin-polarised) on 4 vCPUs (AMD EPYC), summing to 34 s.", "r²SCAN relaxation (17 atoms, 5×5×5 k-mesh, 4 steps): 6 s on 16 vCPUs (AMD EPYC).", "r²SCAN single point with band energies (17 atoms, 6×6×6 k-mesh, bands at 47 k-points): 7 s on 16 vCPUs (AMD EPYC).", "r²SCAN single point with density of states (17 atoms, 4×4×4 k-mesh, 8×8×8 k-mesh for the density of states): 11 s on 4 vCPUs (AMD EPYC).", "r²SCAN+SOC single point with density of states (17 atoms, 4×4×4 k-mesh, 8×8×8 k-mesh for the density of states): 16 s on 16 vCPUs (AMD EPYC).", "Together these used 12 vCPU-minutes."]}}